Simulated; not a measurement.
{"formula": "RbLiNbF6", "space_group": "P-31c", "property": "magnetic ground state among collinear orders", "method": {"name": "r²SCAN", "program": "dft", "known_error": "On insulators without a U in our tests, it told rightly whether a magnet has a net moment or is an antiferromagnet in 124 of 135, missed measured ordered moments by 0.4 μB on average, and gave an order to 9 of 22 that really have none. Its competing phases and elements may have used any of our builds. Put on one zero, their energies agreed within 0.13 meV per atom in nine of ten, but about one magnetic run in fifty ended in another state."}, "notes": ["The moments are spins alone, and a site's is that within a sphere whose radius is about 0.4 of its atom's shortest bond. That holds only a third to three quarters of a 4d or 5d ion's spin.", "This is the lowest state found from seven collinear starts."], "caution": "Some of these results are doubtful; see the notes after them.", "structure": {"cell": {"a": 5.407, "c": 12.017}, "sites": [["Rb", "2b", 0, 0, 0], ["Li", "2c", "1/3", "2/3", 0.25], ["Nb", "2d", "2/3", "1/3", 0.25], ["F", "12i", 0.0047, 0.3792, 0.6613]], "relaxed_in": "r²SCAN", "starting_structure": "a calculated one from the Alexandria database"}, "values": {"magnetic_order": "ferromagnetic", "kind_of_order_is_decided_in_this_method": false, "net_moment_μB_per_formula_unit": 1.0, "magnetisation_T": 0.077, "site_moments_μB": {"Nb": 0.49}}, "ground_state": {"method": "r²SCAN", "program": "dft", "energy_above_hull_meV_per_atom": 43}, "notes_on_the_results": {"notes": ["The lowest orders that were compared lie within 1 meV per magnetic atom of each other, so in this method the crystal would order only below about 10 K, if at all, unless other pairs of spins couple more strongly.", "The magnetic order is undecided, since the lowest states are too close to rank with confidence. One of them has opposed spins and no net moment, and the values are for another.", "Without a U, the gap in r²SCAN of a compound with moments on an open d shell can be several times too narrow."]}}